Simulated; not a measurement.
{"formula": "Na6Mn2V4O15", "space_group": "P2/c", "property": "band gap and magnetic moments under pressure", "method": {"name": "r²SCAN+U (U = 1.7 eV on Mn and 1 eV on V), from cells of slightly less and more volume with the shape and atoms relaxed, at 0 K", "program": "dft", "known_error": "In our tests of r²SCAN on nine mostly stiff crystals without moments, the gap's dE/d ln V was on average 1.0 eV from the measured one and its dE/dP 7 meV per GPa, though a soft crystal's error per GPa can be many times that, and those tests say nothing of a magnet's slopes."}, "notes": ["The remaining notes are on the crystal's structure and ground state.", "In our tests on oxides of divalent Mn or Ni, the gap in r²SCAN with a U was mostly too narrow, by up to 1.8 eV.", "r²SCAN+U can choose the wrong magnetic order, or give one to a crystal that really has none."], "caution": "Some of these results are doubtful; see the notes after them.", "values": {"gap_slope_with_pressure_meV_per_GPa": -51.4, "gap_slope_with_log_volume_eV": 3.28, "least_direct_gap_slope_with_log_volume_eV": 3.27, "log_moment_slope_with_log_volume": -0.03, "hydrostatic_bulk_modulus_GPa": 63.9}, "structure": {"cell": {"a": 7.326, "b": 5.507, "c": 17.191, "beta": 90.18}, "sites": [["Na", "2e", 0, 0.2628, 0.25], ["Na", "2f", 0.5, 0.3222, 0.25], ["Na", "4g", 0.0393, 0.2277, 0.5946], ["Na", "4g", 0.5058, 0.2316, 0.9209], ["Mn", "4g", 0.2461, 0.2447, 0.4096], ["V", "4g", 0.239, 0.2295, 0.7705], ["V", "4g", 0.241, 0.2707, 0.0533], ["O", "2e", 0, 0.7507, 0.25], ["O", "4g", 0.0594, 0.2305, 0.1162], ["O", "4g", 0.2123, 0.0763, 0.9764], ["O", "4g", 0.2419, 0.5623, 1.0163], ["O", "4g", 0.2699, 0.5709, 0.3444], ["O", "4g", 0.2768, -0.0625, 0.7977], ["O", "4g", 0.3434, 0.3169, 0.6899], ["O", "4g", 0.4516, 0.2067, 0.0905]], "relaxed_in": "r²SCAN+U (U = 1.7 eV on Mn and 1 eV on V)", "starting_structure": "a calculated one from the Materials Project"}, "ground_state": {"method": "r²SCAN+U", "program": "dft", "energy_above_hull_meV_per_atom": 7, "band_gap_eV": 2.08, "magnetic_order": "ferromagnetic", "kind_of_order_is_decided_in_this_method": false}, "notes_on_the_results": {"notes": ["With 2% less and more volume (steps of 0.02 in ln V), and the shape and atoms relaxed, in the same magnetic order, the pressure changes by +1.34 and −1.21 GPa, which is a bulk modulus of 63.9 GPa. Each 1% of volume changes a by 0.31%, b by 0.29% and c by 0.39%, and the angles too.", "The r²SCAN+U gap changes by −63 meV when squeezed and by +68 meV when stretched, so dE/d ln V is 3.28 eV and dE/dP is −51.4 meV per GPa.", "The gap stays direct, so the least direct gap has nearly the same slope.", "The integral of the spin density's size, which is 0.38 μB per atom, changes by +0.06% when squeezed and by −0.06% when stretched, so d ln m/d ln V is −0.03. The net moment doesn't change.", "Its elastic constants didn't settle whether the structure is mechanically stable, and these results are for it with its symmetry kept.", "The remaining notes are on the crystal's structure and ground state.", "The crystal's relaxation moved far from the starting structure.", "The magnetic order is undecided, since the lowest states are too close to rank with confidence."]}, "run_times": {"this_property": ["r²SCAN+U relaxation in a fixed cell, 7 runs (54 atoms, 60 k-points, spin-polarised): from 66 s (3 steps) to 5.1 min (6 steps) on 16 vCPUs, summing to 20 min.", "r²SCAN+U single point with band energies, 3 runs (54 atoms, 60 k-points, spin-polarised): from 73 s (bands at 31 k-points) to 2.0 min (bands at 33 k-points) on 16 vCPUs (Intel Xeon), summing to 4.9 min.", "Together these used 6.6 vCPU-hours."]}}